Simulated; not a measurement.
{"title": "Selective deposition: a molecule's loss from a full layer of SiMe₃(NMe₂) [(dimethylamino)trimethylsilane] on amorphous MoO₃ with 4.1 OH per nm² (a model of molybdenum's native oxide), by heat", "notation": "A star marks what is bound to the surface. Where an atom or a bond is called the face's, it may be the layer's.", "scope": "Only a few sorts of loss were searched, and “the by-product” is whatever leaves the layer. The molecule's going back as it came isn't among them. A step that takes a proton of the face's was tried only for a molecule with one nearby. No other isomer of what leaves was searched.", "series": [{"series": "Selective deposition: a molecule's loss from a layer of SiMe₃(NMe₂) [(dimethylamino)trimethylsilane] on each surface, by heat", "what_changes": "the surface"}, {"series": "Selective deposition: a molecule's loss from a layer of each inhibitor on amorphous MoO₃ with 4.1 OH per nm² (a model of molybdenum's native oxide), by heat", "what_changes": "the inhibitor"}], "method": {"slab": "The slab is a free film of fixed area, which a learned potential quenched from the melt, gave three split water molecules on top, and annealed. r²SCAN+rVV10 then relaxed it, and found no lower form in three anneals of 2 ps from 600 K. Its lower part is held, and its back is bare. It carries a layer of SiC₃H₉ from SiMe₃(NMe₂), held by Si–O bonds, in place of some of the face's H (SiMe₃(NMe₂) + H* → SiC₃H₉* + C₂H₇N), with 4 in the cell, or 2.7 per nm². Learned potentials proposed that packing, and it's full by our own criterion. For each sort of loss up to three molecules were tried, from the half that the potential finds better held (or the nearest pairs, for a disulfide), and the easiest is given. A weaker one may go sooner, and the last ones later. For this record DFT relaxed all but the 43 held atoms of the slab's 153 (Mo₂₄Si₄C₁₂H₃₈O₇₅), in a periodic cell of 13.00 by 13.00 Å at 120° (1.46 nm²) that is 30 Å high.", "dft": "Plane-wave PAW DFT, with a cutoff of 540 eV (around which the plane waves fade out), the Γ point alone, Gaussian smearing of 0.01 eV and a dipole correction. Each gas is one molecule in a box, at the same cutoff. Structures were converged on r²SCAN+rVV10's own forces, to 0.03 eV/Å unless a doubt says otherwise, by our optimiser, in which a learned potential only chooses the next point. Each energy is then a single point with a search for lower electronic states, magnetic ones included. The values in HSE06-D3(BJ), optB88-vdW, rev-vdW-DF2 and ωB97M-V are such single points on r²SCAN+rVV10's structures, and not those methods' own minima or saddles.", "search_for_reactions": "The sorts of reaction were chosen by rule, from the molecule's groups and the face's sites. Each was searched with the potential PET-MAD (PET-MAD-S 1.6, learned from r²SCAN without spin), with D3(BJ) added, from many conformers at a few sites of each kind, by climbing from half-made bonds and by driving them. DFT followed the likeliest paths of the likeliest sorts, going by their tops and by how firmly their products are held. A product is its own path's, where one was joined, and a lower one may lie at another site. No barrier was searched for between the layer and a path's own start. A lower path, or another reaction altogether, may exist.", "states": "All of these are r²SCAN+rVV10's, unless a key names another method. An atom's number is its place in the cell, and a bonded neighbour is any atom within about 1.3 times the sum of the covalent radii, which at a saddle can be a mere contact. A slab's gap and edges are those of the whole thin slab at its k-points, surface states and underside included, so they aren't the material's own. The dipole is the whole cell's, and is positive where its positive end is on top. Positions are those of the molecule and the atoms that hold it, with the vacuum along +z."}, "known_errors": ["This method's transition states missed our check against measurements: r²SCAN+rVV10 put 18 of 19, mostly of small molecules on silicon and metals, lower against the gas than experiments do, and was off by 0.38 eV on average (76% of their mean size, or 3.7 decades in a rate at 250 °C), and rev-vdW-DF2 by 0.30 eV (59%). A second check judged r²SCAN+rVV10's mean errors by pass marks that we fixed beforehand. Its measurements are mostly of small molecules, and its desorptions mostly of weakly bound ones, near 200 K. The 55 free-energy barriers to desorption from metals were 22% off, mostly too high, which passes, but is no better than guessing one value for all (rev-vdW-DF2 was 30% off, mostly too low, and misses). Without Au and Ag r²SCAN+rVV10's error is 32%, which would miss. The 31 on bare oxides and graphite were 18% off, which passes (rev-vdW-DF2 was 29% off, and misses). The 20 prefactors of desorption were 1.5 decades off, mostly too high, which only just passes, but is no better than guessing one value for all. The 16 free-energy barriers to a first reaction on metals were 26% off, mostly too low, which misses (rev-vdW-DF2 was 26% off, mostly too low, and misses). The 14 free-energy barriers to a layer's decomposition on metals were 51% off, mostly too high, which misses, and is no better than guessing one value for all (rev-vdW-DF2 was 50% off, and misses). The worst was four times too high, in a perfect layer that left its fragments no free site, and 3 more layers gave no value. The 10 chances that a precursor reacts at a collision were 4.2 decades off, too high in 8, which misses, and is no better than guessing one value for all (rev-vdW-DF2 was 4.0 decades off, too high in 8, and misses). About half of those references are our estimates from the dose that saturates a face, whereas the calculation is for its best site. The 12 chances that H₂ or CH₄ reacts at a collision with a metal were 1.6 decades off, too high in 12, which passes (rev-vdW-DF2 was 1.0 decades off, too high in 10, and passes). The 43 full layers' densities were 27% off, which misses. On metals the outcome was right for 42 of 43 molecules that react on heating, and 18 of 27 that leave whole, which misses. Another 5 of its slowest cases hadn't ended. No rate was checked for a precursor of Mo, Ru or Hf, on a native oxide, or for any precursor on a layer.", "Outside the rates, energies are electronic ones, extrapolated to no smearing, with no zero-point, thermal or entropy terms and no spin–orbit coupling. They hold for this slab and coverage, and the slab's size wasn't varied for this case.", "The layer is one small, perfect patch, and its neighbours' rearranging adds noise to every energy. A molecule beside a gap, a step or an earlier loss may go much sooner. One that has made further bonds to the face or to its neighbours, which this layer leaves out, may go much later.", "These are calculated steps on ideal slabs, and no forecast of whether or where a film grows, even where the methods agree. A rule that we built on such steps called 22 of 50 published cases of selective deposition rightly (44%), where always saying “no selectivity” gets 25."], "doubts": ["This is one patch of 1.5 nm² of one glass, whose sites differ from each other and from other patches'. It has a hollow about 5 Å deep. All of its Mo is Mo(VI), where a real native oxide has lower oxides and the metal beneath it, which can take or give electrons.", "Some of these results are doubtful; see the notes after them."], "reactions": [{"sort": "leaving with a proton of the face's", "equation": "C₃H₉OSi* + H* → C₃H₁₀OSi", "outcome": "DFT's search first gave no path. All the structures that it had calculated, on any proposed path, were then linked to their near neighbours. The top that is given is the highest structure on the lowest such chain from the whole molecule to a product of this sort, perhaps at another site. That product is the one given on the surface. The products apart are the first search's, at the same site. Any doubts or notes on a saddle or a path are the first search's.", "doubts": ["Its top is the highest structure on the lowest way through all that DFT's search calculated, and may be no true saddle."], "values": [{"quantity": "energy of the approximate top, from the surface before it", "eV": {"r²SCAN+rVV10": 1.09, "HSE06-D3(BJ)": 0.76, "optB88-vdW": 1.01, "rev-vdW-DF2": 0.99, "ωB97M-V": 1.12}, "agreement": "The slab's 5 methods with dispersion agree on the sign, and span 0.36 eV, or 33% of r²SCAN+rVV10's value."}, {"quantity": "reaction energy with all the products on the surface, from the surface before it", "eV": {"r²SCAN+rVV10": 0.56, "HSE06-D3(BJ)": 0.25, "optB88-vdW": 0.49, "rev-vdW-DF2": 0.47, "ωB97M-V": 0.56}, "agreement": "The slab's 5 methods with dispersion agree on the sign, and span 0.31 eV, or 55% of r²SCAN+rVV10's value."}, {"quantity": "reaction energy with the by-product in the gas, from the surface before it", "eV": {"r²SCAN+rVV10": 1.15, "HSE06-D3(BJ)": 0.83, "optB88-vdW": 1.21, "rev-vdW-DF2": 0.92, "ωB97M-V": 1.19}, "agreement": "The slab's 5 methods with dispersion agree on the sign, and span 0.38 eV, or 33% of r²SCAN+rVV10's value."}, {"quantity": "desorption energy of the by-product, which includes the surface's relaxation afterwards, with no barrier searched for", "eV": {"r²SCAN+rVV10": 0.59, "HSE06-D3(BJ)": 0.58, "optB88-vdW": 0.72, "rev-vdW-DF2": 0.45, "ωB97M-V": 0.63}, "agreement": "The slab's 5 methods with dispersion agree on the sign, and span 0.27 eV, or 46% of r²SCAN+rVV10's value."}], "notes": ["HSE06-D3(BJ)'s values are less sure, since the program warned of the surface before the step, the surface after the step, the approximate top and the products together on the surface (dispersion reference change)."], "states": [{"state": "the approximate top", "lengths_Å": {"H101–O99": 1.6, "O8–H101": 1.01, "O99–Mo17": 3.23, "O99–Mo57": 2.07}, "bonded_neighbours_Å": {"O8": "H101 1.01, Mo13 1.86", "Mo17": "O26 1.72, O100 1.74, O14 1.80, O79 1.83, O20 2.54", "Mo57": "O71 1.77, O7 1.78, O10 1.81, O79 1.97, O99 2.07, O20 2.27", "O99": "Si115 1.68, Mo57 2.07", "H101": "O8 1.01"}, "bader_charges_e": {"O8": -1.15, "Mo17": 2.78, "Mo57": 2.88, "O99": -1.46, "H101": 0.63}, "gap_eV": {"r²SCAN+rVV10": 1.8, "HSE06-D3(BJ)": 2.66}, "dipole_e_Å": 1.18}, {"state": "the surface after the step", "is": "a minimum", "bonded_neighbours_Å": {"O8": "Mo13 1.90, Mo17 1.93", "Mo17": "O26 1.71, O100 1.80, O14 1.85, O8 1.93, O79 1.99", "Mo57": "O71 1.75, O7 1.75, O79 1.83, O10 1.83, O20 2.20"}, "bader_charges_e": {"O8": -1.03, "Mo17": 2.81, "Mo57": 2.82}, "gap_eV": {"r²SCAN+rVV10": 2.47, "HSE06-D3(BJ)": 3.35}, "band_edges_from_the_vacuum_eV": {"r²SCAN+rVV10": {"highest_filled": -6.97, "lowest_empty": -4.5}, "HSE06-D3(BJ)": {"highest_filled": -7.64, "lowest_empty": -4.29}}, "dipole_e_Å": 1.4, "other_bonds_since_the_reactants": "O8–Mo17 formed, and Mo17–O20 parted"}, {"state": "the products together on the surface", "bonded_neighbours_Å": {"O8": "Mo13 1.83, Mo17 2.27", "Mo17": "O26 1.73, O100 1.74, O14 1.82, O79 1.86, O8 2.27", "Mo57": "O71 1.74, O7 1.77, O10 1.82, O79 1.95, O20 2.13, O99 2.30", "O99": "H101 1.01, Si115 1.70, Mo57 2.30", "H101": "O99 1.01"}, "bader_charges_e": {"O8": -1.11, "Mo17": 2.79, "Mo57": 2.87, "O99": -1.47, "H101": 0.64}, "gap_eV": {"r²SCAN+rVV10": 2.28, "HSE06-D3(BJ)": 3.15}, "dipole_e_Å": 1.33}], "positions_Å": {"the approximate top": "O7 -6.23 10.68 16.54; O8 -3.32 7.01 18.44; O10 -4.08 11.96 17.86; Mo13 -3.60 5.44 17.47; O14 -0.88 7.83 16.77; Mo17 -2.31 8.32 15.77; O20 -4.53 9.21 14.91; O26 -1.72 8.40 14.16; Mo57 -4.46 10.78 16.54; O71 -4.21 11.84 15.14; O79 -2.65 10.01 16.38; O99 -4.54 9.25 17.92; O100 -3.44 7.00 15.85; H101 -3.73 7.89 18.15; Si115 -5.29 9.12 19.41; C116 -6.35 10.59 19.83; H117 -5.78 11.51 19.79; H118 -7.22 10.69 19.19; H119 -6.71 10.46 20.86; C120 -6.32 7.55 19.42; H121 -7.14 7.63 20.14; H122 -5.73 6.68 19.69; H123 -6.78 7.39 18.44; C124 -3.96 9.04 20.72; H125 -3.37 8.13 20.64; H126 -4.41 9.07 21.72; H127 -3.28 9.89 20.64", "the surface after the step": "O7 -5.95 10.26 16.65; O8 -1.56 5.88 16.39; O10 -3.91 11.71 17.76; Mo13 -3.14 4.91 16.81; O14 -0.63 8.19 17.11; Mo17 -2.13 7.71 16.15; O20 -4.54 9.28 14.62; O26 -1.88 7.91 14.47; Mo57 -4.28 10.67 16.30; O71 -4.13 11.85 15.02; O79 -2.94 9.48 16.60; O100 -3.73 6.94 16.50"}}], "rates": {"about": "Rates are by transition-state theory, from each named method's energies on r²SCAN+rVV10's structures, with a value for each temperature. The spread is the range of the methods' logarithms. rev-vdW-DF2 and optB88-vdW are close kin, so their agreement shows little. Gases are ideal, with their translation, rigid rotation, symmetry number and spin. Calculated vibrations are r²SCAN+rVV10's harmonic ones, of the whole molecule and of the surface's light atoms that it engages. A small imaginary one counts as real, and any under 50 cm⁻¹ is raised to that. Estimated vibrations come from a rule of ours, which turns a gas's rigid motions into soft vibrations and is fitted to calculated ones, so their prefactors are only typical ones. On 919 calculated states, most of them outside that fit, it misses the free energy's thermal part by 12% on average (about 13-fold in a rate at 280 °C), and by far more with bulky ligands, so it's shifted to match a like calculated state where there is one. Every site is taken to cover 0.2 nm², to match the calculated one, to ignore its neighbours and to trap each molecule that strikes it while it's empty. Desorption follows from that by detailed balance. “At once” marks a constant over kT/h, about 10¹³ s⁻¹, where this theory fails and no spread is given. A reaction's rate is how fast an unreacted site is converted for good, if that were its only reaction. A layer's group that leaves as a molecule counts as lost only once it's in the gas. Tunnelling, other conformers and a weakly bound molecule's free gliding are left out, so the spread isn't the whole error. These are single steps on an ideal face, and not rates of growth.", "celsius": [150, 250, 350, 450], "reactions": [{"equation": "C₃H₉OSi* + H* → C₃H₁₀OSi", "note": "An approximate top stands in for its transition state, so its rate is rough.", "vibrations": "calculated and estimated", "over_its_transition_state": {"log10_prefactor_per_second_at_250_C": 13.5, "arrhenius_activation_energy_eV_at_250_C": {"r²SCAN+rVV10": 1.13, "rev-vdW-DF2": 1.04, "optB88-vdW": 1.05, "HSE06-D3(BJ)": 0.81, "ωB97M-V": 1.17}, "log10_rate_constant_per_second": {"r²SCAN+rVV10": [0.0, 2.6, 4.3, 5.6], "rev-vdW-DF2": [1.1, 3.5, 5.1, 6.3], "optB88-vdW": [1.0, 3.3, 5.0, 6.2], "HSE06-D3(BJ)": [3.9, 5.7, 7.0, 7.9], "ωB97M-V": [-0.5, 2.2, 4.0, 5.3], "spread": [4.4, 3.5, 3.0, 2.6]}}, "log10_reverse_rate_constant_per_second": {"r²SCAN+rVV10": [6.1, 7.4, 8.3, 8.9], "rev-vdW-DF2": [6.1, 7.4, 8.3, 8.9], "optB88-vdW": [6.2, 7.5, 8.3, 9.0], "HSE06-D3(BJ)": [6.3, 7.6, 8.4, 9.1], "ωB97M-V": [5.7, 7.1, 8.0, 8.7], "spread": [0.6, 0.5, 0.4, 0.4]}, "desorption_of_its_by_product": {"log10_rate_constant_per_second": {"r²SCAN+rVV10": [12.6, "at once", "at once", "at once"], "rev-vdW-DF2": ["at once", "at once", "at once", "at once"], "optB88-vdW": [11.1, 12.5, "at once", "at once"], "HSE06-D3(BJ)": [12.7, "at once", "at once", "at once"], "ωB97M-V": [12.2, "at once", "at once", "at once"]}}, "log10_rate_per_site_per_second": {"r²SCAN+rVV10": [0.0, 2.6, 4.3, 5.6], "rev-vdW-DF2": [1.1, 3.5, 5.1, 6.3], "optB88-vdW": [1.0, 3.3, 5.0, 6.2], "HSE06-D3(BJ)": [3.9, 5.7, 7.0, 7.9], "ωB97M-V": [-0.5, 2.2, 4.0, 5.3], "spread": [4.4, 3.5, 3.0, 2.6]}}]}, "notes_on_the_results": {"doubts": ["The step C₃H₉OSi* + H* → C₃H₁₀OSi uses up a cell's 2 remaining acidic H, so by itself it can take at most 2 of its 4 molecules, and only thins the layer.", "The layer is crowded, in that its weakest molecule gains 0.5 eV less than a lone one in r²SCAN+rVV10. Any one molecule's loss can relieve that, so a fast loss may only thin the layer.", "D3's coefficients for Mo switch near these structures, by a step of about 0.17 eV for each such atom, so HSE06-D3(BJ)'s values are less sure."]}, "run_times": ["r²SCAN+rVV10 relaxation, with the learned potential PET-MAD choosing the steps, 4 runs (138 to 153 atoms): 147 to 1,099 s each on 16 vCPUs (AMD EPYC, Intel Xeon).", "r²SCAN+rVV10 single point, with a search for lower electronic states, 7 runs (138 to 153 atoms): 172 to 1,276 s each on 16 vCPUs (AMD EPYC, Intel Xeon).", "search for the step's paths with the learned potential PET-MAD and D3(BJ) (153 atoms): 4,905 s on 32 vCPUs (AMD EPYC).", "r²SCAN+rVV10 search for saddles and their ends in the DFT code, with the learned potential PET-MAD choosing the steps (153 atoms): 10,368 s on 16 vCPUs (AMD EPYC).", "search for the lowest product with the learned potential PET-MAD and D3(BJ) (153 atoms): 709 s on 32 vCPUs (AMD EPYC).", "r²SCAN+rVV10 relaxation of a molecule in the DFT code, with the learned potential PET-MAD choosing the steps (15 atoms): 81 s on 8 vCPUs (Intel Xeon).", "r²SCAN+rVV10 single point of a molecule in the DFT code, with a search for lower electronic states (15 atoms): 81 s on 8 vCPUs (Intel Xeon).", "r²SCAN+rVV10 search near a path's top in the DFT code, with the learned potential PET-MAD choosing the steps (153 atoms): 657 s on 16 vCPUs (Intel Xeon).", "rev-vdW-DF2 single point, with a search for lower electronic states, 5 runs (138 to 153 atoms): 47 to 196 s each on 16 vCPUs (AMD EPYC, Intel Xeon).", "optB88-vdW single point, with a search for lower electronic states, 5 runs (138 to 153 atoms): 53 to 169 s each on 16 vCPUs (AMD EPYC, Intel Xeon).", "HSE06-D3(BJ) single point, with a search for lower electronic states, 4 runs (138 to 153 atoms): 482 to 1,344 s each on 16 vCPUs (AMD EPYC, Intel Xeon).", "ωB97M-V single point, with a search for lower electronic states, 2 runs (153 atoms): 1,722 to 3,172 s each on 16 vCPUs (AMD EPYC, Intel Xeon).", "rev-vdW-DF2 single point of a molecule in the DFT code, with a search for lower electronic states (15 atoms): 42 s on 8 vCPUs (Intel Xeon).", "optB88-vdW single point of a molecule in the DFT code, with a search for lower electronic states (15 atoms): 24 s on 8 vCPUs (Intel Xeon).", "HSE06-D3(BJ) single point of a molecule in the DFT code, with a search for lower electronic states (15 atoms): 62 s on 8 vCPUs (Intel Xeon).", "ωB97M-V single point of a molecule in the DFT code, with a search for lower electronic states (15 atoms): 133 s on 8 vCPUs (Intel Xeon).", "HSE06-D3(BJ) single point, with a search for lower electronic states (153 atoms): 19 s on one H200.", "ωB97M-V single point, with a search for lower electronic states (153 atoms): 61 s on one H200.", "a run of the DFT code that needed more memory, 2 runs (138 to 153 atoms): 493 to 1,143 s each on 16 vCPUs (AMD EPYC, Intel Xeon).", "ωB97M-V single point, with a search for lower electronic states, 2 runs (138 to 153 atoms): 1,043 to 2,729 s each on 32 vCPUs (AMD EPYC, Intel Xeon).", "r²SCAN+rVV10 force constants by finite differences in the DFT code, 5 runs (138 to 153 atoms): 147 to 2,104 s each on 16 vCPUs (AMD EPYC, Intel Xeon).", "r²SCAN+rVV10 force constants by finite differences in the DFT code (15 atoms): 1,012 s on 8 vCPUs (Intel Xeon)."]}